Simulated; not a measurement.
{"formula": "K2Ni3Se4", "space_group": "Fddd", "property": "relaxed structure and formation energy", "method": {"name": "r²SCAN", "program": "dft", "known_error": "On compounds other than oxides and halides in our tests, it missed measured formation enthalpies by 0.06 eV per atom and volumes by 1.6% on average. Its competing phases and elements may have used one too. Put on one zero, their energies agreed within 0.13 meV per atom in nine of ten, but about one magnetic run in fifty ended in another state."}, "notes": ["A learned potential took the relaxation's first steps, and DFT finished it. No distortion of lower symmetry was looked for, except any that an order of spins or orbitals brings, so the crystal may be unstable against one.", "The hull is built from a list of measured and predicted phases of these elements, in the same method. Most of those were relaxed by a learned potential and then loosely by DFT, which in a few left the potential's cell as it was.", "In our tests the cohesive energies of 22 transition metals missed by 0.4 eV per atom on average, and a compound carries its elements' errors in proportion.", "A label such as Ni1 counts that element's sites, in the structure's order.", "The formation energy is relative to bcc K, ferromagnetic fcc Ni and trigonal Se."], "caution": "Some of these results are doubtful; see the notes after them.", "values": {"formation_energy_eV_per_atom": -0.746, "energy_above_hull_meV_per_atom": 0, "cohesive_energy_eV_per_atom": 3.61, "band_gap_eV": 0.63, "gap_is_direct": false, "least_direct_gap_eV": 0.75, "density_g_per_cm3": 4.51, "volume_Å3_per_atom": 23.35, "magnetic_order": "none", "dimensions_of_bonding": 3, "is_polar": false, "nearest_neighbours_Å": {"Ni–Se": 2.32, "K–Se": 3.48}, "neighbours": {"K": "8 Se at 3.48 to 3.57 Å", "Ni1": "4 Se at 2.33 Å [NiSe₄ square, angles 83 to 97°]", "Ni2": "4 Se (2 at 2.32 and 2 at 2.33 Å) [NiSe₄ square, angles 83 to 98°]", "Se": "3 Ni (1 at 2.32 and 2 at 2.33 Å) and 4 K at 3.48 to 3.57 Å"}, "shortest_distances_of_other_pairs_Å": {"Ni–Ni": 3.0, "K–Ni": 3.62}, "lowest_mixture_of_other_formulas": [{"formula": "KNi3Se3", "space_group": "P6_3/m", "share_of_atoms": 0.389, "formation_energy_eV_per_atom": -0.578, "structure_is_from": "Alexandria"}, {"formula": "KNi2Se3", "space_group": "R-3m", "share_of_atoms": 0.333, "formation_energy_eV_per_atom": -0.638, "structure_is_by_analogy": true}, {"formula": "K2NiSe2", "space_group": "Immm", "share_of_atoms": 0.278, "formation_energy_eV_per_atom": -0.967, "structure_is_by_analogy": true}], "energy_above_that_mixture_meV_per_atom": -40}, "structure": {"origin_choice": 2, "cell": {"a": 6.006, "b": 10.458, "c": 26.767}, "sites": [["K", "16g", 0.125, 0.125, 0.5497], ["Ni", "8a", 0.125, 0.125, 0.125], ["Ni", "16g", 0.125, 0.125, 0.3743], ["Se", "32h", 0.1204, 0.2917, 0.0675]], "relaxed_in": "r²SCAN", "before_relaxation": {"source": "a calculated one from the Materials Project", "space_group": "Fddd", "origin_choice": 2, "cell": {"a": 6.077, "b": 10.578, "c": 26.668}, "sites": [["K", "16g", 0.125, 0.125, 0.5489], ["Ni", "8a", 0.125, 0.125, 0.125], ["Ni", "16g", 0.125, 0.125, 0.3746], ["Se", "32h", 0.1228, 0.2915, 0.0667]]}}, "notes_on_the_results": {"notes": ["With a gap as narrow as this crystal's, r²SCAN can put the wrong valley lowest, as it does in Ge.", "Through its 4 Se, each Ni shares edges with 4 Ni. That count leaves out K.", "Another structure of this formula, one built by analogy with a form of Cs₂Ni₃Se₄, in space group Fmmm, lies 1 meV per atom above the crystal, which counts as a tie, and has nearly the same volume.", "The relaxed crystal is itself among the listed phases, one from the Materials Project, and the Materials Project or the COD lists a sample in its space group.", "No lower state came from starting with parallel spins.", "The band gap is indirect, from a point near k = (0.67, 0, 0) to a point near k = (0.24, 0.67, 0). The least direct gap lies at a point near k = (0.27, 0.82, 0). Here k is in the reciprocal axes of the conventional cell.", "At its size, the gap in r²SCAN is typically 20 to 40% too narrow, by our tests, and can be under half the real one."]}, "run_times": {"relaxation_and_ground_state": ["r²SCAN single point, 4 runs (18 atoms): from 18 s (36 k-points, light settings) to 49 s (36 k-points, spin-polarised) on 4 vCPUs (AMD EPYC), summing to 2.3 min.", "r²SCAN relaxation (18 atoms, 75 k-points, 5 steps): 15 s on 16 vCPUs (AMD EPYC).", "r²SCAN single point with band energies, 3 runs (18 atoms, 75 k-points): from 11 s (bands at 15 k-points) to 19 s (bands at 71 k-points) on 16 vCPUs (AMD EPYC), summing to 47 s.", "Together these used 26 vCPU-minutes."]}}